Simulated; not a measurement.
{"fragment": "IrI", "formula": "IrI", "face": "Ir(111)", "about": "Part of a network of reactions for the thermal atomic layer deposition of Ir on itself. The slab was cut from the crystal at rev-vdW-DF2's lattice (a = 3.859 Å), and is 11.1 Å thick, with its lowest 67% of atoms held. In rev-vdW-DF2's tests of this slab with Cl, CO and an adatom, a finer k-mesh than the energies' moved an energy of adsorption by up to 0.02 eV (1.0%), a wider cell (where the site was the same) by 0.05 eV (2.3%), and more held layers by 0.06 eV (2.9%), where the percentages are of those energies' mean size.", "method": "Plane-wave PAW DFT. rev-vdW-DF2 made the structures and vibrations, from starts that learned potentials proposed, and r²SCAN+rVV10, optB88-vdW and RPBE are single points on those structures. optB88-vdW is close kin to rev-vdW-DF2, so their agreement shows little, and RPBE has no dispersion, so it binds large fragments too weakly. A star marks what is adsorbed. Each fragment is alone in its cell on a clean face, where a film that grows is crowded and rough. Energies are electronic, with no zero-point energy unless they say so. The slab is Ir96, with its lowest 64 atoms held, in a cell of 1.03 nm² by 27.5 Å, with a dipole correction. Its k-mesh is 2×2 shifted for structures and 3×3 shifted for energies, which are extrapolated from a Gaussian smearing of 0.2 eV. Each energy had a search for lower electronic states. rev-vdW-DF2's also tested for a magnet, and the other methods have spin only where it found one. Free molecules and solids were relaxed in rev-vdW-DF2 too, in cells and meshes of their own, and each method has one cutoff for them and the slab. Atoms count as bonded within 1.22 times the sum of their covalent radii plus 0.1 Å, and hollows of different stacking aren't told apart. Wavenumbers are with the slab held still, so by the reduced mass the stretch of a bond to one of its atoms is too low, by up to about half where that atom is much the lighter.", "search": "The learned potential PET-MAD relaxed 40 starts, which were made by docking it at random sites. It then tried 16 changes to the lowest. Another learned potential relaxed 48 more starts. DFT relaxed 4 of the proposed structures.", "known_errors": ["Against 9 binding energies of H, O and small molecules on Ru, Rh and Ir, derived from measurements, the mean absolute error was 0.33 eV (29% of the mean size) in rev-vdW-DF2, 0.49 (43%) in r²SCAN+rVV10, 0.33 (29%) in optB88-vdW and 0.29 (25%) in RPBE. In rev-vdW-DF2, all of them were too strong. RPBE's error is mostly that of NH₃ and two alkanes, which it binds too weakly or not at all. In rev-vdW-DF2, 7 differences between them of over 0.2 eV (0.61 on average) were 25% off, and 100% had the right sign. So rev-vdW-DF2 missed our pass mark (0.2 eV and 25%, with differences under 50% off and 85% right in sign). Trends between faces are barely tested. No measured case had a halogen, a precursor or a large ligand, or was on Mo or a compound.", "In all 26 whole reactions that were checked against tabulated enthalpies (of metal halides, carbonyls and RuO₄), all four methods put the way from the gaseous precursor to the film too far uphill, by a mean 1.6 to 1.9 eV a molecule (47% to 57% of the mean size). Their spread doesn't show this error, and how it's shared among the steps is unknown.", "A random 75 early fragments were searched again, about three times as hard and from another seed. In rev-vdW-DF2 that found a state over 0.1 eV lower (3% of a mean formation energy) in 6 of them, by at most 0.8 eV. The larger ones among them had had about 50 to 65 starts on PET-MAD, where later ones have 112."], "first_starts_that_became_something_else_on_PET-MAD": {"Ir* + I*": 1}, "formation_energy_eV": {"reaction": "Ir(solid) + HI(g) → IrI* + 0.5 H2(g)", "rev-vdW-DF2": -0.34, "r²SCAN+rVV10": -0.44, "optB88-vdW": -0.46, "RPBE": -0.2, "range": "0.26 eV, 72% of their mean size (0.12 eV without RPBE)", "signs": "agree"}, "in_rev-vdW-DF2": {"bonded": "Ir to 3 Ir", "bonds_to_the_slab_Å": {"Ir1–Ir(s)": [2.46, 2.46, 2.46]}, "own_bonds_Å": {"Ir1–I2": 2.51}, "bader_charge_e": -0.09, "bader_charges_e": {"Ir1": 0.02, "I2": -0.11}, "work_function_eV": {"clean": 5.75, "with_it": 5.49}, "d_band_centre_of_the_bonded_atoms_when_clean_eV": -2.13, "largest_move_of_a_slab_atom_Å": 0.14, "wavenumbers_cm-1": "18 18 99 100 114 232", "poses_and_their_eV_above_it_on_the_structures_mesh": [["Ir to 3 Ir", 0.0], ["Ir to 3 Ir; I to 1 Ir", 0.12], ["Ir to 3 Ir; I to 1 Ir", 0.23]], "structure_Å": "Ir1 0.00 0.00 1.85; I2 0.02 -0.02 4.36; Ir(s) -1.47 -0.84 0.07; Ir(s) 1.46 -0.84 0.06; Ir(s) -0.01 1.69 0.07"}, "run_times": ["a search for a fragment's poses with the learned potential PET-MAD (98 atoms): 99 s on 16 vCPUs (AMD EPYC).", "relaxations with a learned potential, and not DFT (98 atoms): 3 s on one shared H100.", "rev-vdW-DF2 relaxation of a slab, 5 runs (96 to 98 atoms): 58 to 263 s each on 16 vCPUs (AMD EPYC).", "rev-vdW-DF2 single point on a slab, with a search for lower electronic states, 3 runs (96 to 98 atoms): 30 to 457 s each on 16 vCPUs (AMD EPYC).", "r²SCAN+rVV10 single point on a slab, with a search for lower electronic states, 2 runs (96 to 98 atoms): 206 to 402 s each on 16 vCPUs (AMD EPYC).", "optB88-vdW single point on a slab, with a search for lower electronic states, 2 runs (96 to 98 atoms): 52 to 107 s each on 16 vCPUs (AMD EPYC).", "RPBE single point on a slab, with a search for lower electronic states, 2 runs (96 to 98 atoms): 39 to 99 s each on 16 vCPUs (AMD EPYC).", "rev-vdW-DF2 force constants of an adsorbate by finite differences in the DFT code (98 atoms): 467 s on 16 vCPUs (Intel Xeon)."]}